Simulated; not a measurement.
{"formula": "Sr2ZnGe2O7", "space_group": "P-42_1m", "property": "vacancy", "of": {"defect": "Zn vacancy", "charge": 0}, "method": {"name": "r²SCAN supercell, relaxed in a fixed cell", "program": "dft", "known_error": "In 25 pure metals the vacancy's energy was 0.3 eV from the measured one on average and up to 1.1 eV off, and five vacancies other than O's in compounds with a gap were 0.2 to 1.1 eV too low; no alloy or metallic compound was checked, and of magnetic compounds only two oxides, whose O vacancies were 0.3 and 0.9 eV too high."}, "notes": ["It is in a supercell of 96 atoms that repeats every 11.5 Å.", "In the compound the chemical potential of Zn is at most its element's, and wherever it is lower, the vacancy costs less by as much.", "Only the neutral defect was calculated, though in a crystal with a gap a charged one may cost less.", "The remaining notes are on the crystal's structure and ground state.", "The gap in r²SCAN is typically 20 to 30% too narrow, by our tests."], "caution": "Some of these results are doubtful; see the notes after them.", "values": {"formation_energy_with_its_atom_put_in_its_element_eV": 6.78, "element_as": "hcp Zn (space group P6_3/mmc)", "change_of_net_moment_muB": 0.0}, "structure": {"cell": {"a": 8.153, "c": 5.33}, "sites": [["Sr", "4e", 0.1651, 0.6651, 0.4932], ["Zn", "2a", 0, 0, 0], ["Ge", "4e", 0.3569, 0.8569, 0.0474], ["O", "2c", 0, 0.5, 0.8199], ["O", "4e", 0.3616, 0.8616, 0.7245], ["O", "8f", 0.082, 0.1787, 0.7931]], "relaxed_in": "r²SCAN", "starting_structure": "a measured one from the Crystallography Open Database"}, "ground_state": {"method": "r²SCAN", "program": "dft", "energy_above_hull_meV_per_atom": 0, "magnetic_order": "none"}, "notes_on_the_results": {"notes": ["With no atom moved, it would take 8.43 eV in a run without spin, and perhaps far less with spin.", "Relaxing moves the nearest atoms: 4 O by between 0.29 Å inwards and 0.12 Å outwards. That counts only the distance from the site, and the whole move is up to 1.06 Å. The distances that shorten by 0.4 Å or more, to under 3.6 Å, are 1 O–O from 3.16 to 1.47 Å, 1 Ge–O from 3.71 to 2.67 Å, 1 Ge–O from 3.84 to 2.77 Å, 1 O–O from 3.47 to 2.97 Å, 1 O–O from 3.65 to 3.06 Å and 1 O–O from 4.24 to 3.50 Å. One further O atom moves by 0.7 Å.", "The crystal's gap in r²SCAN is 3.77 eV, and the vacancy leaves 2.0 electrons in it, about 0.5 eV above the valence band. Further filled levels lie up to about 0.3 eV above the valence band.", "A learned potential (PET-OMat) gave DFT its first guess, and found no other low minimum by pushing the atoms around this vacancy. Two further starting structures for DFT had a new bond between two of the vacancy's anions. One of those gave the lowest form. Also relaxed: the same site from its first guess, 0.91 eV higher (its largest move is Ge's 0.05 Å and its highest filled level lies about 0.4 eV above the valence band); the same site from a starting structure with bonded anions, 2.54 eV higher (its largest move is O's 1.00 Å, its shortest new contact is O–O at 1.53 Å and its highest filled level lies about 0.4 eV above the valence band)."]}, "run_times": {"this_property": ["The learned potential PET-OMat, relaxations of a supercell with a vacancy (95 atoms, 1 defect position): 97 s on 16 vCPUs (Intel Xeon).", "r²SCAN relaxation in a fixed cell, 5 runs (9 k-points): from 43 s (95 atoms, 7 steps) to 1.7 min (95 atoms, 10 steps) on 16 vCPUs (AMD EPYC), summing to 6.1 min.", "r²SCAN single point, 11 runs (95 atoms): from 26 s (9 k-points) to 78 s (9 k-points, spin-polarised) on 16 vCPUs (AMD EPYC), summing to 10 min.", "r²SCAN single point, 2 runs (24 atoms): 16 s (36 k-points) and 21 s (64 k-points) on 4 vCPUs (AMD EPYC).", "Together these used 4.8 vCPU-hours.", "Its runs, timed or not, include those on the perfect crystal, but not any shared ones behind its element's energy."]}}